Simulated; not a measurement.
{"fragment": "cyclo[CCH2CHCHCHCH2CH2CH]", "formula": "C8H10", "face": "θ-CuAl₂(101)", "about": "Part of a network of reactions for the thermal atomic layer deposition of CuAl2 on itself. The slab was cut from the crystal at rev-vdW-DF2's lattice (a = 6.044, c = 4.870 Å), and is 6.3 Å thick, with its lowest 42% of atoms held and Al and Cu outermost. In rev-vdW-DF2 its surface energy is 20% above that of the lowest face that was tried, (001), at chemical potentials midway between those of the film's equilibria with its two neighbouring solids. In rev-vdW-DF2's tests of this slab with Cl, CO and an adatom, a finer k-mesh than the energies' moved an energy of adsorption by up to 0.03 eV (2.5%), a wider cell (where the site was the same) by 0.01 eV (1.1%), and more held layers by 0.11 eV (10.4%), where the percentages are of those energies' mean size. By rev-vdW-DF2's static energies this ending would take up more Al even at the film's Al-poor limit, so a lone fragment here binds to a face that would probably be partly covered. The film is taken to be this form of the crystal, though it may grow in another, or be amorphous.", "method": "Plane-wave PAW DFT. rev-vdW-DF2 made the structures and vibrations, from starts that learned potentials proposed, and r²SCAN+rVV10, optB88-vdW and RPBE are single points on those structures. optB88-vdW is close kin to rev-vdW-DF2, so their agreement shows little, and RPBE has no dispersion, so it binds large fragments too weakly. A star marks what is adsorbed. Each fragment is alone in its cell on a clean face, where a film that grows is crowded and rough. Energies are electronic, with no zero-point energy unless they say so. The slab is Al48Cu24, with its lowest 30 atoms held, in a cell of 1.41 nm² by 22.5 Å, with a dipole correction. Its k-mesh is 2×2 shifted for structures and 3×3 shifted for energies, which are extrapolated from a Gaussian smearing of 0.2 eV. Each energy had a search for lower electronic states. rev-vdW-DF2's also tested for a magnet, and the other methods have spin only where it found one. Free molecules and solids were relaxed in rev-vdW-DF2 too, in cells and meshes of their own, and each method has one cutoff for them and the slab. Atoms count as bonded within 1.22 times the sum of their covalent radii plus 0.1 Å, and hollows of different stacking aren't told apart. Wavenumbers are with the slab held still, so by the reduced mass the stretch of a bond to one of its atoms is too low, by up to about half where that atom is much the lighter.", "search": "The learned potential PET-MAD relaxed 112 starts, which were made by docking it at random sites. It then tried 96 changes to the lowest. Another learned potential relaxed 144 more starts. DFT relaxed 5 of the proposed structures.", "known_errors": ["Against 9 binding energies of H, O and small molecules on Ru, Rh and Ir, derived from measurements, the mean absolute error was 0.33 eV (29% of the mean size) in rev-vdW-DF2, 0.49 (43%) in r²SCAN+rVV10, 0.33 (29%) in optB88-vdW and 0.29 (25%) in RPBE. In rev-vdW-DF2, all of them were too strong. RPBE's error is mostly that of NH₃ and two alkanes, which it binds too weakly or not at all. In rev-vdW-DF2, 7 differences between them of over 0.2 eV (0.61 on average) were 25% off, and 100% had the right sign. So rev-vdW-DF2 missed our pass mark (0.2 eV and 25%, with differences under 50% off and 85% right in sign). Trends between faces are barely tested. No measured case had a halogen, a precursor or a large ligand, or was on Mo or a compound.", "A random 75 early fragments were searched again, about three times as hard and from another seed. In rev-vdW-DF2 that found a state over 0.1 eV lower (3% of a mean formation energy) in 6 of them, by at most 0.8 eV. The larger ones among them had had about 50 to 65 starts on PET-MAD, where later ones have 112."], "first_starts_that_became_something_else_on_PET-MAD": {"[CH]1[CH][CH]2[CH2][CH2][CH][C]2[CH2]1*": 9, "[CH]1[CH][CH]2[CH2][C]2[CH][CH2][CH2]1*": 6, "[C]1[CH][CH2][CH2][CH]2[CH][CH]2[CH2]1*": 2}, "formation_energy_eV": {"reaction": "8 CH4(g) → cyclo[CCH2CHCHCHCH2CH2CH]* + 11 H2(g)", "rev-vdW-DF2": 7.97, "r²SCAN+rVV10": 8.78, "optB88-vdW": 7.86, "RPBE": 10.42, "range": "2.56 eV, 29% of their mean size (0.92 eV without RPBE)", "signs": "agree"}, "in_rev-vdW-DF2": {"bonded": "C to 1 Al and 1 Cu; C to 1 Cu; C to 1 Al", "bonds_to_the_slab_Å": {"C1–Al(s)": [2.0], "C1–Cu(s)": [2.18], "C2–Cu(s)": [2.35], "C10–Al(s)": [2.07]}, "own_bonds_Å": {"C1–C2": 1.38, "C2–C4": 1.5, "C4–C7": 1.53, "C7–C10": 1.54, "C10–C12": 1.48, "C12–C14": 1.37, "C1–C16": 1.52, "C14–C16": 1.51}, "bader_charge_e": -1.38, "bader_charges_e": {"C1": -0.71, "C2": -0.1, "C4": 0.05, "C7": 0.06, "C10": -0.53, "C12": -0.06, "C14": -0.13, "C16": 0.03}, "work_function_eV": {"clean": 4.6, "with_it": 4.11}, "d_band_centre_of_the_bonded_atoms_when_clean_eV": -3.3, "largest_move_of_a_slab_atom_Å": 0.13, "poses_and_their_eV_above_it_on_the_structures_mesh": [["C to 1 Al and 1 Cu; C to 1 Cu; C to 1 Al", 0.0], ["C to 1 Al and 1 Cu; C to 1 Al", 0.06], ["C to 1 Al and 1 Cu; C to 1 Cu; C to 1 Al", 0.06], ["C to 1 Al and 1 Cu; C to 1 Al (×2)", 0.16]], "structure_Å": "C1 0.00 0.00 1.44; C2 -0.46 -1.24 1.82; H3 -1.39 -1.63 1.40; C4 0.09 -2.00 3.01; H5 0.52 -1.28 3.73; H6 -0.76 -2.50 3.51; C7 1.14 -3.07 2.71; H8 0.66 -3.90 2.16; H9 1.45 -3.49 3.68; C10 2.41 -2.61 1.96; H11 3.21 -3.34 2.20; C12 2.99 -1.26 2.11; H13 4.09 -1.29 2.09; C14 2.52 0.02 2.16; H15 3.30 0.77 2.29; C16 1.14 0.64 2.21; H17 0.82 0.73 3.27; H18 1.27 1.69 1.88; Cu(s) 0.48 -1.18 -0.33; Al(s) -0.89 1.04 -0.03; Al(s) 2.23 -2.94 -0.07"}, "run_times": ["a search for a fragment's poses with the learned potential PET-MAD (90 atoms): 649 s on 16 vCPUs (Intel Xeon).", "relaxations with a learned potential, and not DFT (90 atoms): 34 s on one shared H100.", "rev-vdW-DF2 relaxation of a slab, 6 runs (72 to 90 atoms): 53 to 402 s each on 16 vCPUs (AMD EPYC, Intel Xeon).", "rev-vdW-DF2 single point on a slab, with a search for lower electronic states, 4 runs (72 to 90 atoms): 18 to 282 s each on 16 vCPUs (AMD EPYC, Intel Xeon).", "r²SCAN+rVV10 single point on a slab, with a search for lower electronic states, 2 runs (72 to 90 atoms): 152 to 193 s each on 16 vCPUs (Intel Xeon).", "optB88-vdW single point on a slab, with a search for lower electronic states, 2 runs (72 to 90 atoms): 28 to 38 s each on 16 vCPUs (AMD EPYC).", "RPBE single point on a slab, with a search for lower electronic states, 2 runs (72 to 90 atoms): 21 to 90 s each on 16 vCPUs (AMD EPYC, Intel Xeon).", "rev-vdW-DF2 force constants of an adsorbate by finite differences in the DFT code, 3 runs (90 atoms): 375 to 634 s each on 16 vCPUs (AMD EPYC, Intel Xeon)."]}